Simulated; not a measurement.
{"formula": "C22H16N2O8", "space_group": "P-1", "property": "refractive index and optical absorption", "method": {"name": "r²SCAN+rVV10 by independent particles, moved to HSE06's gap, without excitons, local fields, phonons or spin–orbit coupling", "program": "dft", "known_error": "In our tests on three crystals of molecules or rare-gas atoms the refractive index was 6 to 9% too high, partly because their relaxed cells are denser than the measured ones."}, "notes": ["Local fields, which are strong in a molecule or a molecular ion, would lower the index most along its bonds, and can halve the birefringence, though they hardly changed a carbonate's.", "The onsets rest on HSE06's gap, which is too narrow in such crystals, and leave out excitons, which lower a real edge and so take back much of that error, or reverse it. In our two tests, that gap lay 0.3 and 0.4 eV above the measured edge of absorption.", "Coordinates of k are in the reciprocal axes of the conventional cell.", "The remaining notes are on the crystal's structure and ground state.", "In a crystal of molecules, the gap in r²SCAN+rVV10 was typically 35 to 45% narrower than by G₀W₀ in our tests."], "values": {"refractive_index_at_long_wavelengths": 1.87, "electronic_permittivity": 3.5, "refractive_index_at_589_nm": 1.98, "refractive_index_at_589_nm_by_polarisation": {"at 30° from a": 1.52, "at 49° from b": 1.99, "at 18° from c": 2.33}, "birefringence_at_long_wavelengths": 0.637, "birefringence_at_589_nm": 0.808, "abbe_number": 9.1, "onset_of_direct_absorption_at_1_per_μm_eV": 3.23, "onset_above_band_gap_eV": 0.0, "onset_of_direct_absorption_at_10_per_μm_eV": 3.25, "direct_absorption_at_589_nm_per_μm": 0, "efficiency_of_an_ideal_solar_cell_0.5_μm_thick_by_direct_absorption_percent": 2.7}, "structure": {"cell": {"a": 3.702, "b": 11.035, "c": 11.984, "alpha": 113.19, "beta": 97.03, "gamma": 88.91}, "sites": [["C", "2i", 0.011, 0.0271, 0.0614], ["C", "2i", 0.0812, 0.5673, 0.426], ["C", "2i", 0.0984, 0.9682, 0.7392], ["C", "2i", 0.1128, 0.5553, 0.6284], ["C", "2i", 0.116, 0.0385, 0.8663], ["C", "2i", 0.1858, 0.6169, 0.5517], ["C", "2i", 0.2047, 0.6513, 0.3629], ["C", "2i", 0.2306, 0.0257, 0.6688], ["C", "2i", 0.2596, 0.1685, 0.9167], ["C", "2i", 0.266, 0.6327, 0.7611], ["C", "2i", 0.384, 0.2214, 0.8415], ["H", "2i", 0.0134, 0.1318, 0.3032], ["H", "2i", 0.0153, 0.5109, 0.809], ["H", "2i", 0.1303, 0.1251, 0.1131], ["H", "2i", 0.2363, 0.9734, 0.5713], ["H", "2i", 0.2824, 0.2278, 0.014], ["H", "2i", 0.3426, 0.7087, 0.5922], ["H", "2i", 0.4818, 0.1897, 0.6641], ["H", "2i", 0.4976, 0.6802, 0.1266], ["O", "2i", 0.1777, 0.606, 0.2473], ["O", "2i", 0.181, 0.5982, 0.8469], ["O", "2i", 0.3425, 0.7639, 0.4289], ["O", "2i", 0.4678, 0.7289, 0.7856], ["N", "2i", 0.3695, 0.1496, 0.7207]], "relaxed_in": "r²SCAN+rVV10", "starting_structure": "a measured one from the Crystallography Open Database"}, "ground_state": {"method": "r²SCAN+rVV10", "program": "dft", "energy_above_hull_meV_per_atom": 208, "magnetic_order": "none"}, "notes_on_the_results": {"notes": ["Every transition is moved up by 0.78 eV, which makes the least direct gap 3.23 eV, as in HSE06. That is also its band gap.", "The transition across r²SCAN+rVV10's least direct gap, at a point near k = (0.47, 0.35, −0.07), is weak: its Kane energy 2|p|²/m is 0.47 eV, as a mean over polarisations. The first transition at that point whose mean Kane energy is 1 eV or more lies 1.84 eV higher. But absorption is strong just above that gap, so the transition across the least direct gap doesn't describe the edge.", "Some polarisation reaches 1 per μm at 3.23 eV, and at 3.51 eV all of them do, a spread of 0.29 eV. The first polarisation lies at 5° from c and the last at 29° from a, 82° apart.", "Up to 10 eV, the mean ε₂, smoothed by 0.1 eV, has 6 peaks, of which the lowest in energy and the most prominent are 4.6 at 3.6 eV, 2.5 at 4.5 eV, 2.6 at 6.2 eV and 2.1 at 8.0 eV.", "The remaining notes are on the crystal's structure and ground state.", "Its volume ends 6% smaller than in the measured structure from which it began. The calculation leaves out thermal and zero-point expansion."]}, "run_times": {"this_property": ["HSE06 single point with band energies (48 atoms, 24 k-points, bands at 7 k-points): 36 s on 32 vCPUs (AMD EPYC).", "r²SCAN+rVV10 single point with independent-particle optics (48 atoms, 48 k-points, 193 bands, k·p interpolation between the k-points): 33 s on 16 vCPUs (AMD EPYC).", "r²SCAN+rVV10 single point with independent-particle optics (48 atoms, 48 k-points, 1 k-point for the optics, 62 empty bands): 19 s on 16 vCPUs (AMD EPYC).", "Together these used 33 vCPU-minutes."]}}